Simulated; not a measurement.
{"material": "monolayer GeS on NiAl(110)", "family": "contacts to monolayer semiconductors", "design": {"channel": "GeS", "contact": "NiAl", "face": null}, "system": "monolayer GeS on NiAl(110)", "channel": "GeS", "contact": "NiAl", "contact_structure": "B2", "contact_face": "(110)", "method": "One unstrained sheet on a slab of the contact, relaxed in r²SCAN+rVV10 by our DFT code, with 0.1 eV of Gaussian smearing, from a structure that the learned potential PET-MAD had chosen and relaxed. The free sheet's HSE06 band edges, with spin–orbit shifts from r²SCAN in VASP, are placed by the electrostatic potential at the sheet's innermost atoms. The values are the cells' weighted mean.", "check_against_measurements": {"summary": "Against published spectra of 18 monolayers on clean conductors (such as those of Bruix et al.), hole barriers were 0.20 eV off (root mean square, and 0.64 at worst), and the change from one channel to another 0.13 eV off, while three monolayer transistors' electron barriers (Xing et al. and Liu et al.) were 0.16 to 0.63 eV under the calculated ones. The change from one contact to another is much less sure: in those spectra it was 0.23 eV off, no better than predicting no change (0.20), and in devices, mostly of thicker flakes that were calculated as one sheet, it was 0.34 eV off against 0.42, a gain that rests on one laboratory's series, with only 5 of 14 large calculated changes measured at half their size or more. One more measured contact gave no result, as its relaxation didn't settle. A later comparison, with one spectrum each of MoSSe, WSSe, PtTe₂, phosphorene, arsenene and PbI₂ (such as that of Sakano et al.), was worse: their hole barriers were 0.38 eV off (0.73 for phosphorene), and a change of channel 0.41 eV, against 0.73 for predicting none. Beyond those, only the dichalcogenides of Mo and W, PtSe₂, InSe and GaSe were compared. The other properties, the metallic compounds and most of the other contacts weren't.", "properties": {"electron barrier": {"bar": "missed, with an error of 0.23 eV in a change of contact in spectra, against 0.20 for predicting no change, though it met the bar in devices and, over all the spectra, for a change of channel", "least_change_taken_as_resolved": "0.45 eV"}, "hole barrier": {"bar": "missed, with an error of 0.23 eV in a change of contact in spectra, against 0.20 for predicting no change, though it met the bar in devices and, over all the spectra, for a change of channel", "least_change_taken_as_resolved": "0.45 eV"}}, "failed": {"a barrier's change between two contacts, against spectra": "an error in a change of 0.23 eV, against a bar of 0.40 and 0.20 for predicting no change, though it beat that against devices"}}, "limits": "This is an ideal, clean and static contact to an undoped sheet, unlike a metal that is evaporated straight onto one. The free sheet's edges are moved rigidly, which leaves out the contact's screening of the gap and the mixing of their states. Barriers read from transistors can be far lower. Only pure Fe, Co and Ni have spin, and no charge density wave is looked for, though a contact's free top layer can relax into one. The sheet can shift one thin slab's work function by up to about 0.3 eV.", "caution": "Some of these results are doubtful; see the notes after them.", "definitions": "The electron barrier is the sheet's conduction edge less the Fermi level, and the hole barrier the Fermi level less its valence edge. The spacing is between the two facing planes of atoms. The work of separation parts the two without letting either relax.", "free_sheet": {"structure": "puckered", "lattice_A": [3.532, 4.607], "ionisation_energy_eV": 5.555, "electron_affinity_eV": 3.155}, "values": {"electron_barrier_eV": 1.231, "hole_barrier_eV": 1.169, "work_function_of_slab_underside_eV": 4.89, "vacuum_level_change_on_adding_sheet_eV": -0.281, "rigid_work_of_separation_J_per_m2": 1.141, "spacing_between_outer_planes_A": 2.437}, "cells": [{"contact_thickness": "5 planes", "contact_strains": [0.0035, -0.0166], "area_A2": 113.91, "weight": 0.5, "values": {"electron_barrier_eV": 1.215, "hole_barrier_eV": 1.184, "work_function_of_slab_underside_eV": 4.89, "vacuum_level_change_on_adding_sheet_eV": -0.301, "rigid_work_of_separation_J_per_m2": 1.111, "spacing_between_outer_planes_A": 2.441}, "largest_force_eV_per_A": 0.038, "structure_from_learned_potential": {"cell_A": [[-7.065, 4.607, 0.0], [-10.597, -9.213, 0.0], [0.0, 0.0, 27.541]], "symbols": ["Ge", "Ge", "S", "S", "Ge", "Ge", "S", "S", "Ge", "Ge", "S", "S", "Ge", "Ge", "S", "S", "Ge", "Ge", "S", "S", "Ge", "Ge", "S", "S", "Ge", "Ge", "S", "S", "Al", "Al", "Al", "Al", "Al", "Al", "Al", "Al", "Al", "Al", "Ni", "Ni", "Ni", "Ni", "Ni", "Ni", "Ni", "Ni", "Ni", "Ni", "Al", "Al", "Al", "Al", "Al", "Al", "Al", "Al", "Al", "Al", "Ni", "Ni", "Ni", "Ni", "Ni", "Ni", "Ni", "Ni", "Ni", "Ni", "Al", "Al", "Al", "Al", "Al", "Al", "Al", "Al", "Al", "Al", "Ni", "Ni", "Ni", "Ni", "Ni", "Ni", "Ni", "Ni", "Ni", "Ni", "Al", "Al", "Al", "Al", "Al", "Al", "Al", "Al", "Al", "Al", "Ni", "Ni", "Ni", "Ni", "Ni", "Ni", "Ni", "Ni", "Ni", "Ni", "Al", "Al", "Al", "Al", "Al", "Al", "Al", "Al", "Al", "Al", "Ni", "Ni", "Ni", "Ni", "Ni", "Ni", "Ni", "Ni", "Ni", "Ni"], "positions_A": [[-20.66, -1.605, 17.936], [-19.085, 0.832, 20.473], [-20.743, -0.874, 20.267], [-19.252, 1.379, 18.096], [-17.247, -1.627, 17.906], [-15.52, 0.916, 20.294], [-17.268, -0.732, 20.146], [-15.626, 1.416, 17.946], [-17.467, 2.781, 17.475], [-15.372, 5.235, 20.207], [-17.269, 3.842, 19.673], [-15.254, 6.002, 17.915], [-14.014, -1.612, 17.55], [-11.896, 0.877, 20.123], [-13.743, -0.608, 19.799], [-11.768, 1.517, 17.785], [-13.62, 3.022, 17.203], [-11.854, 5.111, 20.432], [-13.644, 3.679, 19.778], [-11.704, 5.915, 18.166], [-9.845, 3.036, 17.464], [-8.323, 5.174, 20.507], [-10.042, 3.629, 19.933], [-8.354, 6.019, 18.21], [-6.292, 2.868, 17.546], [-4.888, 5.286, 20.541], [-6.544, 3.683, 20.033], [-4.941, 5.932, 18.194], [-7.79, 1.81, 15.183], [-3.918, 0.948, 15.24], [-0.035, 0.031, 15.204], [-8.501, -0.905, 15.124], [-4.579, -1.852, 15.103], [-13.029, -2.822, 15.146], [-9.149, -3.717, 15.25], [-5.286, -4.562, 15.233], [-13.79, -5.526, 15.295], [-9.871, -6.427, 15.224], [-6.184, -0.085, 15.199], [-2.352, -0.926, 15.247], [-5.568, 2.786, 15.209], [-6.903, -2.732, 15.07], [-10.066, 0.929, 15.053], [-11.452, -4.613, 15.084], [-7.464, -5.581, 15.305], [-10.732, -1.792, 15.202], [-12.21, -7.378, 15.123], [-15.372, -3.68, 15.125], [-2.649, -2.303, 13.168], [-5.829, 1.382, 13.168], [-1.943, 0.461, 13.168], [-10.421, -0.461, 13.168], [-6.535, -1.382, 13.168], [-7.948, -6.91, 13.168], [-11.127, -3.225, 13.168], [-7.242, -4.146, 13.168], [-15.72, -5.067, 13.168], [-11.834, -5.989, 13.168], [-8.125, 0.461, 13.142], [-4.239, -0.461, 13.142], [-7.418, 3.225, 13.142], [-8.831, -2.303, 13.142], [-4.946, -3.225, 13.142], [-13.423, -4.146, 13.142], [-9.538, -5.067, 13.142], [-12.717, -1.382, 13.142], [-3.532, 2.303, 13.142], [-10.244, -7.831, 13.142], [-4.592, -1.843, 11.129], [-7.772, 1.843, 11.129], [-3.886, 0.921, 11.129], [-5.299, -4.607, 11.129], [-8.478, -0.921, 11.129], [-9.891, -6.449, 11.129], [-13.07, -2.764, 11.129], [-9.184, -3.685, 11.129], [0.0, 0.0, 11.129], [-13.777, -5.528, 11.129], [-10.068, 0.921, 11.128], [-6.182, 0.0, 11.128], [-2.296, -0.921, 11.128], [-10.774, -1.843, 11.128], [-6.888, -2.764, 11.128], [-15.366, -3.685, 11.128], [-11.481, -4.607, 11.128], [-7.595, -5.528, 11.128], [-5.475, 2.764, 11.128], [-12.187, -7.371, 11.128], [-6.535, -1.382, 9.086], [-2.649, -2.303, 9.086], [-5.829, 1.382, 9.086], [-7.242, -4.146, 9.086], [-10.421, -0.461, 9.086], [-11.834, -5.989, 9.086], [-7.948, -6.91, 9.086], [-11.127, -3.225, 9.086], [-1.943, 0.461, 9.086], [-15.72, -5.067, 9.086], [-4.946, -3.225, 9.136], [-8.125, 0.461, 9.136], [-4.239, -0.461, 9.136], [-12.717, -1.382, 9.136], [-8.831, -2.303, 9.136], [-10.244, -7.831, 9.136], [-13.423, -4.146, 9.136], [-9.538, -5.067, 9.136], [-7.418, 3.225, 9.136], [-3.532, 2.303, 9.136], [-8.478, -0.921, 7.0], [-4.592, -1.843, 7.0], [-7.772, 1.843, 7.0], [-9.184, -3.685, 7.0], [-5.299, -4.607, 7.0], [-13.777, -5.528, 7.0], [-9.891, -6.449, 7.0], [-13.07, -2.764, 7.0], [-3.886, 0.921, 7.0], [0.0, 0.0, 7.0], [-6.888, -2.764, 7.154], [-10.068, 0.921, 7.154], [-6.182, 0.0, 7.154], [-7.595, -5.528, 7.154], [-10.774, -1.843, 7.154], [-12.187, -7.371, 7.154], [-15.366, -3.685, 7.154], [-11.481, -4.607, 7.154], [-2.296, -0.921, 7.154], [-5.475, 2.764, 7.154]]}, "structure_after_dft": {"cell_A": [[-7.065, 4.607, 0.0], [-10.597, -9.213, 0.0], [0.0, 0.0, 27.541]], "symbols": ["Ge", "Ge", "S", "S", "Ge", "Ge", "S", "S", "Ge", "Ge", "S", "S", "Ge", "Ge", "S", "S", "Ge", "Ge", "S", "S", "Ge", "Ge", "S", "S", "Ge", "Ge", "S", "S", "Al", "Al", "Al", "Al", "Al", "Al", "Al", "Al", "Al", "Al", "Ni", "Ni", "Ni", "Ni", "Ni", "Ni", "Ni", "Ni", "Ni", "Ni", "Al", "Al", "Al", "Al", "Al", "Al", "Al", "Al", "Al", "Al", "Ni", "Ni", "Ni", "Ni", "Ni", "Ni", "Ni", "Ni", "Ni", "Ni", "Al", "Al", "Al", "Al", "Al", "Al", "Al", "Al", "Al", "Al", "Ni", "Ni", "Ni", "Ni", "Ni", "Ni", "Ni", "Ni", "Ni", "Ni", "Al", "Al", "Al", "Al", "Al", "Al", "Al", "Al", "Al", "Al", "Ni", "Ni", "Ni", "Ni", "Ni", "Ni", "Ni", "Ni", "Ni", "Ni", "Al", "Al", "Al", "Al", "Al", "Al", "Al", "Al", "Al", "Al", "Ni", "Ni", "Ni", "Ni", "Ni", "Ni", "Ni", "Ni", "Ni", "Ni"], "positions_A": [[-20.669, -1.672, 17.992], [-19.095, 0.814, 20.444], [-20.745, -0.886, 20.342], [-19.302, 1.346, 18.044], [-17.278, -1.76, 17.917], [-15.549, 0.969, 20.11], [-17.267, -0.72, 20.094], [-15.659, 1.555, 17.756], [-17.563, 2.811, 17.443], [-15.418, 5.365, 20.245], [-17.342, 3.946, 19.527], [-15.229, 6.102, 17.88], [-14.09, -1.682, 17.508], [-11.956, 0.995, 19.952], [-13.77, -0.559, 19.659], [-11.823, 1.796, 17.595], [-13.526, 3.558, 17.283], [-11.855, 5.244, 20.626], [-13.699, 3.799, 20.222], [-11.734, 5.865, 18.219], [-9.767, 3.268, 17.51], [-8.357, 5.162, 20.713], [-10.105, 3.665, 20.217], [-8.383, 5.933, 18.324], [-6.238, 2.949, 17.586], [-4.903, 5.256, 20.623], [-6.581, 3.657, 20.276], [-4.967, 5.835, 18.203], [-7.793, 1.821, 15.253], [-3.926, 0.933, 15.246], [-0.029, 0.022, 15.2], [-8.499, -0.911, 15.108], [-4.583, -1.839, 15.164], [-13.019, -2.84, 15.149], [-9.148, -3.72, 15.282], [-5.302, -4.568, 15.197], [-13.794, -5.542, 15.29], [-9.88, -6.432, 15.236], [-6.197, -0.056, 15.104], [-2.33, -0.914, 15.159], [-5.547, 2.777, 15.16], [-6.907, -2.725, 15.05], [-10.065, 0.934, 15.033], [-11.459, -4.625, 15.034], [-7.477, -5.611, 15.262], [-10.764, -1.78, 15.164], [-12.204, -7.373, 15.098], [-15.369, -3.681, 15.095], [-2.649, -2.303, 13.151], [-5.829, 1.382, 13.151], [-1.943, 0.461, 13.151], [-10.421, -0.461, 13.151], [-6.535, -1.382, 13.151], [-7.948, -6.91, 13.151], [-11.127, -3.225, 13.151], [-7.242, -4.146, 13.151], [-15.72, -5.067, 13.151], [-11.834, -5.989, 13.151], [-8.125, 0.461, 13.149], [-4.239, -0.461, 13.149], [-7.418, 3.225, 13.149], [-8.831, -2.303, 13.149], [-4.946, -3.225, 13.149], [-13.423, -4.146, 13.149], [-9.538, -5.067, 13.149], [-12.717, -1.382, 13.149], [-3.532, 2.303, 13.149], [-10.244, -7.831, 13.149], [-4.592, -1.843, 11.13], [-7.772, 1.843, 11.13], [-3.886, 0.921, 11.13], [-5.299, -4.607, 11.13], [-8.478, -0.921, 11.13], [-9.891, -6.449, 11.13], [-13.07, -2.764, 11.13], [-9.184, -3.685, 11.13], [0.0, 0.0, 11.13], [-13.777, -5.528, 11.13], [-10.068, 0.921, 11.123], [-6.182, 0.0, 11.123], [-2.296, -0.921, 11.123], [-10.774, -1.843, 11.123], [-6.888, -2.764, 11.123], [-15.366, -3.685, 11.123], [-11.481, -4.607, 11.123], [-7.595, -5.528, 11.123], [-5.475, 2.764, 11.123], [-12.187, -7.371, 11.123], [-6.535, -1.382, 9.097], [-2.649, -2.303, 9.097], [-5.829, 1.382, 9.097], [-7.242, -4.146, 9.097], [-10.421, -0.461, 9.097], [-11.834, -5.989, 9.097], [-7.948, -6.91, 9.097], [-11.127, -3.225, 9.097], [-1.943, 0.461, 9.097], [-15.72, -5.067, 9.097], [-4.946, -3.225, 9.122], [-8.125, 0.461, 9.122], [-4.239, -0.461, 9.122], [-12.717, -1.382, 9.122], [-8.831, -2.303, 9.122], [-10.244, -7.831, 9.122], [-13.423, -4.146, 9.122], [-9.538, -5.067, 9.122], [-7.418, 3.225, 9.122], [-3.532, 2.303, 9.122], [-8.478, -0.921, 6.985], [-4.592, -1.843, 6.985], [-7.772, 1.843, 6.985], [-9.184, -3.685, 6.985], [-5.299, -4.607, 6.985], [-13.777, -5.528, 6.985], [-9.891, -6.449, 6.985], [-13.07, -2.764, 6.985], [-3.886, 0.921, 6.985], [0.0, 0.0, 6.985], [-6.888, -2.764, 7.186], [-10.068, 0.921, 7.186], [-6.182, 0.0, 7.186], [-7.595, -5.528, 7.186], [-10.774, -1.843, 7.186], [-12.187, -7.371, 7.186], [-15.366, -3.685, 7.186], [-11.481, -4.607, 7.186], [-2.296, -0.921, 7.186], [-5.475, 2.764, 7.186]]}}, {"contact_thickness": "6 planes", "contact_strains": [0.0035, -0.0166], "area_A2": 113.91, "weight": 0.5, "values": {"electron_barrier_eV": 1.246, "hole_barrier_eV": 1.154, "work_function_of_slab_underside_eV": 4.89, "vacuum_level_change_on_adding_sheet_eV": -0.26, "rigid_work_of_separation_J_per_m2": 1.172, "spacing_between_outer_planes_A": 2.432}, "largest_force_eV_per_A": 0.032, "structure_from_learned_potential": {"cell_A": [[-7.065, 4.607, 0.0], [-10.597, -9.213, 0.0], [0.0, 0.0, 29.572]], "symbols": ["Ge", "Ge", "S", "S", "Ge", "Ge", "S", "S", "Ge", "Ge", "S", "S", "Ge", "Ge", "S", "S", "Ge", "Ge", "S", "S", "Ge", "Ge", "S", "S", "Ge", "Ge", "S", "S", "Al", "Al", "Al", "Al", "Al", "Al", "Al", "Al", "Al", "Al", "Ni", "Ni", "Ni", "Ni", "Ni", "Ni", "Ni", "Ni", "Ni", "Ni", "Al", "Al", "Al", "Al", "Al", "Al", "Al", "Al", "Al", "Al", "Ni", "Ni", "Ni", "Ni", "Ni", "Ni", "Ni", "Ni", "Ni", "Ni", "Al", "Al", "Al", "Al", "Al", "Al", "Al", "Al", "Al", "Al", "Ni", "Ni", "Ni", "Ni", "Ni", "Ni", "Ni", "Ni", "Ni", "Ni", "Al", "Al", "Al", "Al", "Al", "Al", "Al", "Al", "Al", "Al", "Ni", "Ni", "Ni", "Ni", "Ni", "Ni", "Ni", "Ni", "Ni", "Ni", "Al", "Al", "Al", "Al", "Al", "Al", "Al", "Al", "Al", "Al", "Ni", "Ni", "Ni", "Ni", "Ni", "Ni", "Ni", "Ni", "Ni", "Ni", "Al", "Al", "Al", "Al", "Al", "Al", "Al", "Al", "Al", "Al", "Ni", "Ni", "Ni", "Ni", "Ni", "Ni", "Ni", "Ni", "Ni", "Ni"], "positions_A": [[-20.661, -1.605, 19.963], [-19.083, 0.831, 22.499], [-20.744, -0.873, 22.296], [-19.251, 1.376, 20.121], [-17.246, -1.63, 19.933], [-15.517, 0.912, 22.322], [-17.266, -0.735, 22.174], [-15.623, 1.415, 19.976], [-17.464, 2.78, 19.504], [-15.367, 5.236, 22.233], [-17.265, 3.841, 21.702], [-15.252, 6.003, 19.941], [-14.016, -1.614, 19.576], [-11.892, 0.874, 22.15], [-13.74, -0.611, 21.823], [-11.766, 1.515, 19.813], [-13.623, 3.015, 19.231], [-11.854, 5.113, 22.456], [-13.641, 3.678, 21.807], [-11.705, 5.914, 20.19], [-9.846, 3.036, 19.493], [-8.326, 5.177, 22.536], [-10.043, 3.63, 21.962], [-8.356, 6.018, 20.238], [-6.292, 2.873, 19.574], [-4.888, 5.289, 22.572], [-6.545, 3.687, 22.064], [-4.94, 5.93, 20.224], [-7.789, 1.811, 17.212], [-3.918, 0.948, 17.267], [-0.036, 0.031, 17.232], [-8.5, -0.904, 17.152], [-4.58, -1.853, 17.131], [-13.028, -2.821, 17.175], [-9.149, -3.716, 17.276], [-5.285, -4.563, 17.261], [-13.79, -5.526, 17.321], [-9.871, -6.427, 17.251], [-6.184, -0.084, 17.226], [-2.354, -0.928, 17.276], [-5.568, 2.786, 17.236], [-6.902, -2.732, 17.097], [-10.066, 0.929, 17.081], [-11.452, -4.612, 17.113], [-7.464, -5.58, 17.332], [-10.731, -1.792, 17.231], [-12.21, -7.378, 17.15], [-15.372, -3.679, 17.153], [-2.649, -2.303, 15.197], [-5.829, 1.382, 15.197], [-1.943, 0.461, 15.197], [-10.421, -0.461, 15.197], [-6.535, -1.382, 15.197], [-7.948, -6.91, 15.197], [-11.127, -3.225, 15.197], [-7.242, -4.146, 15.197], [-15.72, -5.067, 15.197], [-11.834, -5.989, 15.197], [-8.125, 0.461, 15.17], [-4.239, -0.461, 15.17], [-7.418, 3.225, 15.17], [-8.831, -2.303, 15.17], [-4.946, -3.225, 15.17], [-13.423, -4.146, 15.17], [-9.538, -5.067, 15.17], [-12.717, -1.382, 15.17], [-3.532, 2.303, 15.17], [-10.244, -7.831, 15.17], [-4.592, -1.843, 13.154], [-7.772, 1.843, 13.154], [-3.886, 0.921, 13.154], [-5.299, -4.607, 13.154], [-8.478, -0.921, 13.154], [-9.891, -6.449, 13.154], [-13.07, -2.764, 13.154], [-9.184, -3.685, 13.154], [0.0, 0.0, 13.154], [-13.777, -5.528, 13.154], [-10.068, 0.921, 13.163], [-6.182, 0.0, 13.163], [-2.296, -0.921, 13.163], [-10.774, -1.843, 13.163], [-6.888, -2.764, 13.163], [-15.366, -3.685, 13.163], [-11.481, -4.607, 13.163], [-7.595, -5.528, 13.163], [-5.475, 2.764, 13.163], [-12.187, -7.371, 13.163], [-6.535, -1.382, 11.133], [-2.649, -2.303, 11.133], [-5.829, 1.382, 11.133], [-7.242, -4.146, 11.133], [-10.421, -0.461, 11.133], [-11.834, -5.989, 11.133], [-7.948, -6.91, 11.133], [-11.127, -3.225, 11.133], [-1.943, 0.461, 11.133], [-15.72, -5.067, 11.133], [-4.946, -3.225, 11.121], [-8.125, 0.461, 11.121], [-4.239, -0.461, 11.121], [-12.717, -1.382, 11.121], [-8.831, -2.303, 11.121], [-10.244, -7.831, 11.121], [-13.423, -4.146, 11.121], [-9.538, -5.067, 11.121], [-7.418, 3.225, 11.121], [-3.532, 2.303, 11.121], [-8.478, -0.921, 9.083], [-4.592, -1.843, 9.083], [-7.772, 1.843, 9.083], [-9.184, -3.685, 9.083], [-5.299, -4.607, 9.083], [-13.777, -5.528, 9.083], [-9.891, -6.449, 9.083], [-13.07, -2.764, 9.083], [-3.886, 0.921, 9.083], [0.0, 0.0, 9.083], [-6.888, -2.764, 9.137], [-10.068, 0.921, 9.137], [-6.182, 0.0, 9.137], [-7.595, -5.528, 9.137], [-10.774, -1.843, 9.137], [-12.187, -7.371, 9.137], [-15.366, -3.685, 9.137], [-11.481, -4.607, 9.137], [-2.296, -0.921, 9.137], [-5.475, 2.764, 9.137], [-10.421, -0.461, 7.0], [-6.535, -1.382, 7.0], [-2.649, -2.303, 7.0], [-11.127, -3.225, 7.0], [-7.242, -4.146, 7.0], [-15.72, -5.067, 7.0], [-11.834, -5.989, 7.0], [-7.948, -6.91, 7.0], [-5.829, 1.382, 7.0], [-1.943, 0.461, 7.0], [-8.831, -2.303, 7.152], [-4.946, -3.225, 7.152], [-8.125, 0.461, 7.152], [-9.538, -5.067, 7.152], [-12.717, -1.382, 7.152], [-3.532, 2.303, 7.152], [-10.244, -7.831, 7.152], [-13.423, -4.146, 7.152], [-4.239, -0.461, 7.152], [-7.418, 3.225, 7.152]]}, "structure_after_dft": {"cell_A": [[-7.065, 4.607, 0.0], [-10.597, -9.213, 0.0], [0.0, 0.0, 29.572]], "symbols": ["Ge", "Ge", "S", "S", "Ge", "Ge", "S", "S", "Ge", "Ge", "S", "S", "Ge", "Ge", "S", "S", "Ge", "Ge", "S", "S", "Ge", "Ge", "S", "S", "Ge", "Ge", "S", "S", "Al", "Al", "Al", "Al", "Al", "Al", "Al", "Al", "Al", "Al", "Ni", "Ni", "Ni", "Ni", "Ni", "Ni", "Ni", "Ni", "Ni", "Ni", "Al", "Al", "Al", "Al", "Al", "Al", "Al", "Al", "Al", "Al", "Ni", "Ni", "Ni", "Ni", "Ni", "Ni", "Ni", "Ni", "Ni", "Ni", "Al", "Al", "Al", "Al", "Al", "Al", "Al", "Al", "Al", "Al", "Ni", "Ni", "Ni", "Ni", "Ni", "Ni", "Ni", "Ni", "Ni", "Ni", "Al", "Al", "Al", "Al", "Al", "Al", "Al", "Al", "Al", "Al", "Ni", "Ni", "Ni", "Ni", "Ni", "Ni", "Ni", "Ni", "Ni", "Ni", "Al", "Al", "Al", "Al", "Al", "Al", "Al", "Al", "Al", "Al", "Ni", "Ni", "Ni", "Ni", "Ni", "Ni", "Ni", "Ni", "Ni", "Ni", "Al", "Al", "Al", "Al", "Al", "Al", "Al", "Al", "Al", "Al", "Ni", "Ni", "Ni", "Ni", "Ni", "Ni", "Ni", "Ni", "Ni", "Ni"], "positions_A": [[-20.636, -1.733, 20.009], [-19.091, 0.793, 22.452], [-20.727, -0.914, 22.36], [-19.303, 1.349, 20.051], [-17.27, -1.823, 19.943], [-15.543, 0.976, 22.088], [-17.253, -0.724, 22.084], [-15.662, 1.582, 19.742], [-17.572, 2.822, 19.453], [-15.389, 5.41, 22.242], [-17.334, 3.98, 21.502], [-15.182, 6.155, 19.875], [-14.107, -1.703, 19.524], [-11.943, 1.03, 21.924], [-13.761, -0.54, 21.635], [-11.804, 1.84, 19.575], [-13.473, 3.628, 19.318], [-11.832, 5.266, 22.673], [-13.693, 3.832, 22.277], [-11.698, 5.802, 20.229], [-9.721, 3.344, 19.513], [-8.339, 5.145, 22.83], [-10.098, 3.662, 22.378], [-8.361, 5.879, 20.402], [-6.153, 2.95, 19.576], [-4.884, 5.224, 22.687], [-6.568, 3.638, 22.392], [-4.953, 5.805, 20.25], [-7.791, 1.824, 17.302], [-3.928, 0.933, 17.284], [-0.028, 0.024, 17.229], [-8.493, -0.914, 17.139], [-4.578, -1.84, 17.197], [-13.016, -2.84, 17.179], [-9.149, -3.719, 17.316], [-5.306, -4.567, 17.228], [-13.795, -5.545, 17.322], [-9.886, -6.434, 17.277], [-6.199, -0.059, 17.115], [-2.322, -0.908, 17.157], [-5.542, 2.78, 17.168], [-6.906, -2.732, 17.062], [-10.062, 0.927, 17.054], [-11.46, -4.625, 17.054], [-7.485, -5.618, 17.279], [-10.767, -1.775, 17.176], [-12.206, -7.371, 17.109], [-15.366, -3.681, 17.103], [-2.649, -2.303, 15.172], [-5.829, 1.382, 15.172], [-1.943, 0.461, 15.172], [-10.421, -0.461, 15.172], [-6.535, -1.382, 15.172], [-7.948, -6.91, 15.172], [-11.127, -3.225, 15.172], [-7.242, -4.146, 15.172], [-15.72, -5.067, 15.172], [-11.834, -5.989, 15.172], [-8.125, 0.461, 15.187], [-4.239, -0.461, 15.187], [-7.418, 3.225, 15.187], [-8.831, -2.303, 15.187], [-4.946, -3.225, 15.187], [-13.423, -4.146, 15.187], [-9.538, -5.067, 15.187], [-12.717, -1.382, 15.187], [-3.532, 2.303, 15.187], [-10.244, -7.831, 15.187], [-4.592, -1.843, 13.153], [-7.772, 1.843, 13.153], [-3.886, 0.921, 13.153], [-5.299, -4.607, 13.153], [-8.478, -0.921, 13.153], [-9.891, -6.449, 13.153], [-13.07, -2.764, 13.153], [-9.184, -3.685, 13.153], [0.0, 0.0, 13.153], [-13.777, -5.528, 13.153], [-10.068, 0.921, 13.159], [-6.182, 0.0, 13.159], [-2.296, -0.921, 13.159], [-10.774, -1.843, 13.159], [-6.888, -2.764, 13.159], [-15.366, -3.685, 13.159], [-11.481, -4.607, 13.159], [-7.595, -5.528, 13.159], [-5.475, 2.764, 13.159], [-12.187, -7.371, 13.159], [-6.535, -1.382, 11.133], [-2.649, -2.303, 11.133], [-5.829, 1.382, 11.133], [-7.242, -4.146, 11.133], [-10.421, -0.461, 11.133], [-11.834, -5.989, 11.133], [-7.948, -6.91, 11.133], [-11.127, -3.225, 11.133], [-1.943, 0.461, 11.133], [-15.72, -5.067, 11.133], [-4.946, -3.225, 11.116], [-8.125, 0.461, 11.116], [-4.239, -0.461, 11.116], [-12.717, -1.382, 11.116], [-8.831, -2.303, 11.116], [-10.244, -7.831, 11.116], [-13.423, -4.146, 11.116], [-9.538, -5.067, 11.116], [-7.418, 3.225, 11.116], [-3.532, 2.303, 11.116], [-8.478, -0.921, 9.099], [-4.592, -1.843, 9.099], [-7.772, 1.843, 9.099], [-9.184, -3.685, 9.099], [-5.299, -4.607, 9.099], [-13.777, -5.528, 9.099], [-9.891, -6.449, 9.099], [-13.07, -2.764, 9.099], [-3.886, 0.921, 9.099], [0.0, 0.0, 9.099], [-6.888, -2.764, 9.119], [-10.068, 0.921, 9.119], [-6.182, 0.0, 9.119], [-7.595, -5.528, 9.119], [-10.774, -1.843, 9.119], [-12.187, -7.371, 9.119], [-15.366, -3.685, 9.119], [-11.481, -4.607, 9.119], [-2.296, -0.921, 9.119], [-5.475, 2.764, 9.119], [-10.421, -0.461, 6.982], [-6.535, -1.382, 6.982], [-2.649, -2.303, 6.982], [-11.127, -3.225, 6.982], [-7.242, -4.146, 6.982], [-15.72, -5.067, 6.982], [-11.834, -5.989, 6.982], [-7.948, -6.91, 6.982], [-5.829, 1.382, 6.982], [-1.943, 0.461, 6.982], [-8.831, -2.303, 7.191], [-4.946, -3.225, 7.191], [-8.125, 0.461, 7.191], [-9.538, -5.067, 7.191], [-12.717, -1.382, 7.191], [-3.532, 2.303, 7.191], [-10.244, -7.831, 7.191], [-13.423, -4.146, 7.191], [-4.239, -0.461, 7.191], [-7.418, 3.225, 7.191]]}}], "notes_on_the_results": {"notes": ["in the first cell, the atoms of the sheet's lowest plane lie from 2.12 to 2.83 Å over the contact's top plane, and the barriers are means over places that differ by up to 0.39 eV", "in the second cell, the atoms of the sheet's lowest plane lie from 2.13 to 2.82 Å over the contact's top plane, and the barriers are means over places that differ by up to 0.40 eV", "a bond in the sheet has changed by over 10%, so the barriers only say where the free sheet's edges would lie"]}, "run_times": ["starting structure from the learned potential PET-MAD, 2 runs (128 to 148 atoms): 99 to 116 s each on 16 vCPUs (AMD EPYC).", "r²SCAN+rVV10 relaxation in our DFT code, 2 runs (128 to 148 atoms): 600 to 1,042 s each on 60 vCPUs (Intel Xeon).", "r²SCAN+rVV10 single point in our DFT code, 2 runs (128 to 148 atoms): 210 to 329 s each on 60 vCPUs (Intel Xeon).", "r²SCAN+rVV10 single points on the whole and its two parts in our DFT code, 2 runs (128 to 148 atoms): 217 to 312 s each on 60 vCPUs (Intel Xeon)."]}